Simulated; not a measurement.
{"formula": "SrRuO3", "space_group": "R-3c", "property": "plasma frequency and Fermi velocity", "method": {"name": "r²SCAN", "program": "The DFT code and BoltzTraP2 26.3.1", "known_error": "In our tests on 28 metals, its plasma frequencies missed the measured ones by 13% in the median and were mostly too high, most of all in the magnets Fe and FeSn, at 1.7 and 2.6 times the measured."}, "notes": ["BoltzTraP2 interpolated the bands from 489 irreducible k-points. The sums over the Fermi surface are at 300 K, without spin–orbit coupling. The plasma frequency is Drude's, unscreened. All electrons are taken to have one mean free path λ, which isn't calculated. Correlations that make electrons heavier are left out.", "These are the figures of the magnetic order that is given, and can change much with that order.", "The remaining notes are on the crystal's structure and ground state.", "Without a U, r²SCAN can turn an insulating oxide or halide with moments into a metal.", "r²SCAN can give a metal moments that are too large, or that the real one lacks, and can choose the wrong order."], "caution": "The crystal's structure or ground state is in some doubt; see the notes after the results.", "structure": {"cell": {"a": 5.598, "c": 13.414}, "sites": [["Sr", "6a", 0, 0, 0.25], ["Ru", "6b", 0, 0, 0], ["O", "18e", 0.447, 0, 0.25]], "relaxed_in": "r²SCAN", "starting_structure": "a calculated one from the Open Quantum Materials Database"}, "values": {"plasma_frequency_eV": 2.95, "rms_fermi_velocity_1e5_m_per_s": 4.26, "resistivity_times_mean_free_path_1e-16_ohm_m2": 25.0, "lowest_plasma_frequency_eV": 2.94, "highest_plasma_frequency_eV": 2.97, "resistivity_times_mean_free_path_along_best_axis_1e-16_ohm_m2": 24.8, "resistivity_times_mean_free_path_along_worst_axis_1e-16_ohm_m2": 25.1, "spin_polarisation_of_current_percent": -100}, "measured": ["Measured on SrRuO3 (Pnma): plasma energy 3.41 eV (film, Drude-Lorentz fit to ellipsometry)."], "ground_state": {"method": "r²SCAN", "program": "dft", "energy_above_hull_meV_per_atom": 0, "magnetic_order": "ferromagnetic"}, "notes_on_the_results": {"notes": ["The plasma frequency is 2.94 eV in the ab plane and 2.97 along c, with a root mean square of 2.95.", "The resistivity times λ is 25.1 × 10⁻¹⁶ Ω m² in the ab plane and 24.8 along c, with a harmonic mean of 25.0.", "The mean plasma frequency is 0.00 eV for the majority spin and 2.95 eV for the minority spin, which add in squares. In these sums the two spins have 0.00 and 0.22 states per eV and atom. With one relaxation time, the current's spin polarisation is 100%, in favour of the minority spin.", "The remaining notes are on the crystal's structure and ground state.", "The Ru ions lie on a symmetry axis and, by a rough count from the net moment, may have their d level partly filled, and no run started from a Jahn–Teller distortion that alternates from ion to ion. So r²SCAN could have missed a gap that needs such a distortion, or an order of the orbitals or charges.", "The ground state leaves out spin–orbit coupling, which is strong on Ru, and can change or remove the moments, and with them the order and any gap."]}, "run_times": {"this_property": ["r²SCAN single point with band energies, 5 runs (10 atoms, 9×9×9 k-mesh, spin-polarised): from 12 s (bands at 77 k-points) to 20 s (bands at 489 k-points) on 16 vCPUs (AMD EPYC), summing to 86 s.", "BoltzTraP2, band interpolation and Boltzmann transport, 3 runs (10 atoms, 8 bands): from 4 s (77 irreducible k-points) to 6 s (489 irreducible k-points) on 4 vCPUs (AMD EPYC), summing to 14 s.", "Together these used 24 vCPU-minutes."]}}